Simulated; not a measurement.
{"formula": "La4Ir2Ag", "space_group": "R-3m", "property": "relaxed structure and formation energy", "method": {"name": "r²SCAN+rVV10", "program": "our DFT code", "known_error": "On layered crystals in our tests, it missed measured formation enthalpies by 0.08 eV per atom and volumes by 1.9% on average. Its competing phases and elements may have used any of our builds. Put on one zero, their energies agreed within 0.13 meV per atom in nine of ten, but about one magnetic run in fifty ended in another state."}, "notes": ["A learned potential took the relaxation's first steps, and DFT finished it. No distortion of lower symmetry was looked for, except any that an order of spins or orbitals brings, so the crystal may be unstable against one.", "The values with spin–orbit coupling rest on a further run, with no atom moved. All the others leave it out. In our tests on six compounds, our DFT code and VASP differed by 0.01 eV per atom on average in the coupling's effect on the formation energy.", "The hull is built from a list of measured and predicted phases of these elements, in the same method. Most of those were relaxed by a learned potential and then loosely by DFT, which in a few left the potential's cell as it was.", "In our tests the cohesive energies of 22 transition metals missed by 0.4 eV per atom on average, and a compound carries its elements' errors in proportion.", "The states at the Fermi level are averaged over about 0.1 eV.", "A label such as La1 counts that element's sites, in the structure's order.", "The formation energy is relative to double hcp La, fcc Ir and fcc Ag."], "values": {"formation_energy_eV_per_atom": -0.538, "energy_above_hull_meV_per_atom": 67, "cohesive_energy_eV_per_atom": 5.58, "band_gap_eV": 0.0, "states_at_fermi_level_per_eV_per_atom": 0.73, "unenhanced_sommerfeld_coefficient_mJ_per_K2_per_mol_of_atoms": 1.71, "density_g_per_cm3": 8.09, "volume_Å3_per_atom": 30.71, "magnetic_order": "none", "formation_energy_with_spin_orbit_eV_per_atom": -0.511, "band_gap_with_spin_orbit_eV": 0.0, "states_at_fermi_level_with_spin_orbit_per_eV_per_atom": 0.73, "dimensions_of_bonding": 2, "is_polar": false, "nearest_neighbours_Å": {"La–Ir": 2.85, "La–Ag": 3.23}, "neighbours": {"La1": "3 Ir at 2.85 Å and 3 La at 3.89 Å", "La2": "3 Ir at 2.90 Å, 3 Ag at 3.23 Å and 3 La at 3.89 Å", "Ir": "6 La (3 at 2.85 and 3 at 2.90 Å) [octahedron, angles 85 to 96°]", "Ag": "6 La at 3.23 Å [octahedron, angles 82 to 98°]"}, "lowest_mixture_of_other_formulas": [{"formula": "La2IrAg", "space_group": "P2_1/m", "share_of_atoms": 0.571, "formation_energy_eV_per_atom": -0.575, "structure_is_by_analogy": true}, {"formula": "La7Ir3", "space_group": "P6_3mc", "share_of_atoms": 0.238, "formation_energy_eV_per_atom": -0.604, "structure_is_from": "the Materials Project"}, {"formula": "La5Ir3", "space_group": "P4/ncc", "share_of_atoms": 0.191, "formation_energy_eV_per_atom": -0.695, "structure_is_from": "the Materials Project"}], "energy_above_that_mixture_meV_per_atom": 67}, "structure": {"cell": {"a": 4.232, "c": 41.587}, "sites": [["La", "6c", 0, 0, 0.1236], ["La", "6c", 0, 0, 0.2825], ["Ir", "6c", 0, 0, 0.4217], ["Ag", "3a", 0, 0, 0]], "relaxed_in": "r²SCAN+rVV10", "before_relaxation": {"source": "a calculated one from the Alexandria database", "space_group": "R-3m", "cell": {"a": 4.261, "c": 42.216}, "sites": [["La", "6c", 0, 0, 0.1238], ["La", "6c", 0, 0, 0.2814], ["Ir", "6c", 0, 0, 0.4224], ["Ag", "3a", 0, 0, 0]]}}, "notes_on_the_results": {"notes": ["The strongest bonds, judged by their lengths, form layers, and the shortest contact between those is La–La at 4.34 Å.", "Another structure of this formula, one built by analogy with a form of La₄Ir₂Tl, in space group Pnma, lies 57 meV per atom below the crystal. That structure has a formation energy of −0.595 eV per atom and 29.3 Å³ per atom, and is listed with 28 atoms in its primitive cell. On its own mesh of k-points, that structure's gap is zero in r²SCAN+rVV10.", "No lower state came from starting with parallel or opposed spins. The first, coarse run had moments, which died in the relaxation."]}, "run_times": {"relaxation_and_ground_state": ["The learned potential PET-MAD, first guess at the structure, which DFT may not use (7 atoms): 19 s on 4 vCPUs (AMD EPYC).", "Our DFT code, r²SCAN+rVV10 single point, 11 runs (7 atoms): from 6 s (200 k-points, light settings) to 29 s (49 k-points, spin-polarised) on 4 vCPUs (Intel Xeon), summing to 2.9 min.", "Our DFT code, r²SCAN+rVV10 single point, 2 runs (14 atoms, spin-polarised, light settings): 9 s (100 k-points) and 23 s (98 k-points) on 16 vCPUs (AMD EPYC).", "Our DFT code, r²SCAN+rVV10 relaxation (7 atoms, 196 k-points, spin-polarised, 5 steps): 13 s on 16 vCPUs (AMD EPYC).", "Our DFT code, r²SCAN+rVV10 single point with band energies (7 atoms, 256 k-points, bands at 111 k-points): 20 s on 16 vCPUs (Intel Xeon).", "Our DFT code, r²SCAN+rVV10 single point with density of states (7 atoms, 100 k-points, 800-point k-mesh for the density of states): 7 s on 16 vCPUs (AMD EPYC).", "Our DFT code, r²SCAN+rVV10+SOC single point with density of states (7 atoms, 100 k-points, 800-point k-mesh for the density of states): 15 s on 16 vCPUs (AMD EPYC).", "Together these used 36 vCPU-minutes."]}}